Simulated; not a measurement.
{"formula": "Au3GaSn", "space_group": "C2/m", "property": "plasma frequency and Fermi velocity", "method": {"name": "r²SCAN", "program": "The DFT code and BoltzTraP2 26.3.1", "known_error": "In our tests on 28 metals, its plasma frequencies missed the measured ones by 13% in the median and were mostly too high, most of all in the magnets Fe and FeSn, at 1.7 and 2.6 times the measured."}, "notes": ["BoltzTraP2 interpolated the bands from 6080 irreducible k-points. The sums over the Fermi surface are at 300 K, without spin–orbit coupling. The plasma frequency is Drude's, unscreened. All electrons are taken to have one mean free path λ, which isn't calculated. Correlations that make electrons heavier are left out."], "values": {"plasma_frequency_eV": 5.75, "rms_fermi_velocity_1e5_m_per_s": 8.94, "resistivity_times_mean_free_path_1e-16_ohm_m2": 14.2, "lowest_plasma_frequency_eV": 5.35, "highest_plasma_frequency_eV": 6.21, "resistivity_times_mean_free_path_along_best_axis_1e-16_ohm_m2": 12.7, "resistivity_times_mean_free_path_along_worst_axis_1e-16_ohm_m2": 16.5}, "structure": {"cell": {"a": 13.639, "b": 3.805, "c": 9.119, "beta": 121.45}, "sites": [["Au", "4i", 0.1032, 0, 0.4734], ["Au", "4i", 0.2354, 0, 0.2959], ["Au", "4i", 0.3856, 0, 0.9898], ["Ga", "4i", 0.4131, 0, 0.7267], ["Sn", "4i", 0.1354, 0, 0.8035]], "relaxed_in": "r²SCAN", "starting_structure": "a calculated one from the Alexandria database"}, "ground_state": {"method": "r²SCAN", "program": "dft", "energy_above_hull_meV_per_atom": 44, "magnetic_order": "none"}, "notes_on_the_results": {"notes": ["The plasma frequency is 6.21 eV along b, 5.66 at 2° from c and 5.35 at 2° from the normal to the bc plane, with a root mean square of 5.75. On their own k-mesh, these sums have 0.32 states per eV and atom at the Fermi level.", "The resistivity times λ is 12.7 × 10⁻¹⁶ Ω m² along b, 14.0 at 7° from c and 16.5 at 7° from the normal to the bc plane, with a harmonic mean of 14.2."]}, "run_times": {"this_property": ["r²SCAN single point with band energies, 15 runs (10 atoms, 240 k-points): from 17 s to 50 s (both of those: bands at 320 k-points) on 16 vCPUs, summing to 8.1 min.", "BoltzTraP2, band interpolation and Boltzmann transport, 4 runs (10 atoms, 6 bands): from 10 s (263 irreducible k-points) to 29 s (1,986 irreducible k-points) on 4 vCPUs (AMD EPYC), summing to 65 s.", "BoltzTraP2, band interpolation and Boltzmann transport (10 atoms, 6 bands, 6,080 irreducible k-points): 1.8 min on 32 vCPUs (AMD EPYC).", "Together these used 3.2 vCPU-hours."]}}